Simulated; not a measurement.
{"formula": "SrMnBr4", "space_group": "Cccm", "property": "magnetic ordering temperature, exchange couplings and magnons", "method": {"name": "r²SCAN+U+rVV10 (U = 1.7 eV on Mn) fit to collinear orders' energies, with a classical Monte Carlo", "program": "The DFT code and UppASD 6.0.2", "known_error": "On oxides and fluorides with a U it was mostly too low, and came within a quarter of the measured ordering temperature for 7 of 9 in our first test but only 1 of 11 in a second, where it gave 0.1 to 2 times the measured one, and it was far too high for a ferromagnetic iodide."}, "notes": ["These values belong to the calculated collinear order, which may well not be the real one, and another order would have others.", "The couplings are from the energies of collinear orders, with the relaxed crystal held. 11 runs were made, in cells of up to 24 atoms. The k-meshes have 12 to 27 points.", "The Curie–Weiss temperature is much rougher than an ordering temperature, and can have the wrong sign where couplings compete.", "With the same couplings, quantum spins S would have mean-field and Curie–Weiss temperatures (S + 1)/S times as large as these classical ones.", "With a U the couplings and magnons may still be too strong. Classical spins order too low, which can hide that in the temperature.", "The remaining notes are on the crystal's structure and ground state.", "In our tests on five chlorides and bromides, the gap in r²SCAN with a U was up to 1.5 eV too narrow.", "r²SCAN+U+rVV10 can choose the wrong magnetic order, or give one to a crystal that really has none."], "caution": "Some of these results are doubtful; see the notes after them.", "values": {"neel_temperature_K": null}, "structure": {"cell": {"a": 8.916, "b": 11.74, "c": 7.951}, "sites": [["Sr", "4e", 0.25, 0.25, 0], ["Mn", "4a", 0, 0, 0.25], ["Br", "8h", 0, 0.23, 0.25], ["Br", "8l", 0.2109, -0.0064, 0]], "relaxed_in": "r²SCAN+U+rVV10 (U = 1.7 eV on Mn)", "starting_structure": "a calculated one from the Alexandria database"}, "ground_state": {"method": "r²SCAN+U+rVV10", "program": "dft", "energy_above_hull_meV_per_atom": 71, "magnetic_order": "antiferromagnetic", "kind_of_order_is_decided_in_this_method": false}, "notes_on_the_results": {"notes": ["The fit is too poor for any of the figures below to be given as a value. Such a misfit comes from couplings of more than two spins, from orbitals that are filled differently in different orders, or from longer couplings than could be fitted.", "They are fitted to E = −Σ J e·e over pairs of unit vectors, so a positive J favours parallel spins. There are 3 couplings, out to 8.0 Å, which take in those of longer bonds. Of the couplings, 1 is too small to tell from none, and taken as none. The fit misses the energies by 0.23 meV per spin, where those energies span 1.7 meV per spin. The spins are Mn 5.0 μB, by the orders' net moments.", "The chief couplings in meV, each with the first atom's number of such neighbours: Mn–Mn +0.58 (2 at 3.98 Å), −0.30 (2 at 7.95 Å).", "All of one atom's couplings add up to: Mn +0.56 meV.", "Cooled in UppASD, the model ends in a spiral or canted state, 0.16 meV per spin below this order. That gain is 36.2% of the cooled state's energy. In that state the Mn–Mn pairs at 3.98 Å that are parallel in this order have a mean cosine of +0.50, and the Mn–Mn pairs at 7.95 Å that are parallel in this order have a mean cosine of −0.50. The gain is under twice what the fit misses its own energies by, so it doesn't show which state is really lower.", "In a classical Monte Carlo (UppASD) the cooled state orders at 0.08 K, against 3.4 K in mean field. That state isn't the collinear order that was calculated. Its couplings of over a twentieth of the strongest join the spins only into chains. The Monte Carlo's figure then rests on what little holds the order together, and on the shape of the sample that was simulated, so it isn't given as a value. Whether and where the real crystal orders would also depend on quantum fluctuations and on the anisotropy, which is left out. The Curie–Weiss temperature is +2.2 K for these classical spins.", "The remaining notes are on the crystal's structure and ground state.", "The magnetic order is undecided, since the lowest states are too close to rank with confidence.", "The gap depends on the order: in r²SCAN+U+rVV10 and on the same k-points, another state, with a net moment of 5.0 μB per formula unit, has a gap that is 0.08 eV narrower."]}, "run_times": {"this_property": ["r²SCAN+U+rVV10 single point, 9 runs (24 atoms, spin-polarised): from 12 s (18 k-points) to 22 s (16 k-points) on 16 vCPUs (Intel Xeon), summing to 2.4 min.", "r²SCAN+U+rVV10 single point, 2 runs (12 atoms, 3×3×3 k-mesh, spin-polarised): 18 to 37 s each on 4 vCPUs (Intel Xeon).", "UppASD, classical Heisenberg Monte Carlo temperature scan with the model's ground state (4 spins and 8 couplings per cell, supercells of some thousands of spins): 1.9 min on 16 vCPUs (AMD EPYC).", "Together these used 72 vCPU-minutes."]}}